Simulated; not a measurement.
{"formula": "Ti5Co2Zn4", "space_group": "Pbam", "property": "relaxed structure and formation energy", "method": {"name": "r²SCAN", "program": "dft", "known_error": "On magnetic metals in our tests, it missed measured formation enthalpies by 0.08 eV per atom and volumes by 2% on average. Its competing phases and elements may have used any of our builds. Put on one zero, their energies agreed within 0.13 meV per atom in nine of ten, but about one magnetic run in fifty ended in another state."}, "notes": ["A learned potential took the relaxation's first steps, and DFT finished it. No distortion of lower symmetry was looked for, except any that an order of spins or orbitals brings, so the crystal may be unstable against one.", "The hull is built from a list of measured and predicted phases of these elements, in the same method. Most of those were relaxed by a learned potential and then loosely by DFT, which in a few left the potential's cell as it was.", "In our tests the cohesive energies of 22 transition metals missed by 0.4 eV per atom on average, and a compound carries its elements' errors in proportion.", "The states at the Fermi level are averaged over about 0.1 eV.", "A label such as Ti1 counts that element's sites, in the structure's order.", "The formation energy is relative to ω-Ti (lower in r²SCAN than its usual form), ferromagnetic fcc Co (lower in r²SCAN than its usual form) and hcp Zn.", "Our list of phases has no other structure of this formula, so none was compared.", "r²SCAN puts the magnetic metals Cr, Fe and Co too low in energy beside many of their compounds, so one that has been made can seem unstable, most of all where that element is among its competing phases. In our tests, the formation energies of CoSb, Co₂P, Zr₂Co, HfCo₂, FeGe, FeSi and Cr₃Si lay about 0.1 to 0.2 eV per atom above measured ones, but those of Pt's alloys with Cr or Fe (CrPt₃, FePt, FePt₃ and Fe₃Pt) lay about as far below.", "r²SCAN can give a metal moments that are too large, or that the real one lacks, and can choose the wrong order."], "caution": "Some of these results are doubtful; see the notes after them.", "structure": {"cell": {"a": 6.804, "b": 15.892, "c": 2.937}, "sites": [["Ti", "2a", 0, 0, 0], ["Ti", "4g", 0.1368, 0.4205, 0], ["Ti", "4g", 0.2345, 0.7203, 0], ["Co", "4h", 0.0526, 0.3081, 0.5], ["Zn", "4h", 0.0565, 0.8495, 0.5], ["Zn", "4h", 0.2028, 0.5709, 0.5]], "relaxed_in": "r²SCAN", "before_relaxation": {"source": "a calculated one from the Alexandria database", "space_group": "Pbam", "cell": {"a": 6.833, "b": 15.955, "c": 2.97}, "sites": [["Ti", "2a", 0, 0, 0], ["Ti", "4g", 0.1367, 0.4188, 0], ["Ti", "4g", 0.233, 0.7204, 0], ["Co", "4h", 0.0529, 0.3079, 0.5], ["Zn", "4h", 0.0553, 0.8499, 0.5], ["Zn", "4h", 0.2017, 0.5697, 0.5]]}}, "values": {"formation_energy_eV_per_atom": -0.308, "energy_above_hull_meV_per_atom": 15, "cohesive_energy_eV_per_atom": 3.83, "band_gap_eV": 0.0, "states_at_fermi_level_per_eV_per_atom": 0.5, "unenhanced_sommerfeld_coefficient_mJ_per_K2_per_mol_of_atoms": 1.17, "density_g_per_cm3": 6.47, "volume_Å3_per_atom": 14.43, "magnetic_order": "antiferromagnetic", "kind_of_order_is_decided_in_this_method": false, "net_moment_μB_per_formula_unit": 0.0, "dimensions_of_bonding": 3, "is_polar": false, "nearest_neighbours_Å": {"Ti–Co": 2.38, "Co–Zn": 2.59, "Ti–Zn": 2.74}, "neighbours": {"Ti1": "8 Zn (4 at 2.74 and 4 at 2.83 Å) and 4 Ti (2 at 2.78 and 2 at 2.94 Å) [cuboctahedron]", "Ti2": "2 Co at 2.38 Å (76° apart), 6 Zn (2 at 2.74, 2 at 2.79 and 2 at 2.84 Å) and 4 Ti (1 at 2.78, 2 at 2.94 and 1 at 3.14 Å)", "Ti3": "4 Co at 2.49 Å, 6 Zn (4 at 2.80 and 2 at 2.86 Å) and 2 Ti at 2.94 Å", "Co": "6 Ti (2 at 2.38 and 4 at 2.49 Å) and 3 Zn (1 at 2.59, 1 at 2.61 and 1 at 2.74 Å)", "Zn1": "2 Co at 2.61 and 2.74 Å, 3 Zn (1 at 2.72 and 2 at 2.94 Å) and 8 Ti at 2.79 to 2.86 Å", "Zn2": "1 Co at 2.59 Å, 3 Zn (1 at 2.72 and 2 at 2.94 Å) and 8 Ti (4 at 2.74, 2 at 2.80 and 2 at 2.84 Å) [anticuboctahedron]"}, "shortest_distances_of_other_pairs_Å": {"Co–Co": 2.94}, "lowest_mixture_of_other_formulas": [{"formula": "TiCo", "space_group": "Pm-3m", "share_of_atoms": 0.364, "formation_energy_eV_per_atom": -0.408, "structure_is_from": "the Materials Project"}, {"formula": "TiZn", "space_group": "P4/mmm", "share_of_atoms": 0.364, "formation_energy_eV_per_atom": -0.263, "structure_is_by_analogy": true}, {"formula": "TiZn2", "space_group": "P6_3/mmc", "share_of_atoms": 0.273, "formation_energy_eV_per_atom": -0.29, "structure_is_from": "the Materials Project"}], "energy_above_that_mixture_meV_per_atom": 15}, "notes_on_the_results": {"notes": ["The relaxed crystal is itself among the listed phases, one from Alexandria.", "The magnetic order is undecided, since the lowest states are too close to rank with confidence."]}, "run_times": {"relaxation_and_ground_state": ["The learned potential PET-OMat, first guess at the structure, which DFT may not use (22 atoms): 10 s on 4 vCPUs (AMD EPYC).", "r²SCAN single point, 2 runs (22 atoms, spin-polarised): 67 s (36 k-points) and 2.0 min (324 k-points) on 4 vCPUs.", "r²SCAN single point, 19 runs: from 7 s (22 atoms, 160 k-points, light settings) to 2.5 min (44 atoms, 80 k-points, spin-polarised, light settings) on 16 vCPUs, summing to 14 min.", "r²SCAN relaxation (22 atoms, 132 k-points, spin-polarised, 5 steps): 96 s on 4 vCPUs (AMD EPYC 9R45).", "r²SCAN relaxation (22 atoms, 132 k-points, spin-polarised, 4 steps): 27 s on 16 vCPUs (AMD EPYC).", "r²SCAN relaxation (22 atoms, 324 k-points, spin-polarised, 5 steps): 7 s on one H100 GPU.", "r²SCAN single point, 7 runs (44 atoms, 80 k-points, spin-polarised, light settings): 94 s to 6.8 min each on 16 vCPUs, summing to 20 min.", "r²SCAN single point with band energies (22 atoms, 324 k-points, bands at 212 k-points, spin-polarised): 72 s on 16 vCPUs (AMD EPYC).", "Together these used 9.7 vCPU-hours and 7 s of an H100."]}}